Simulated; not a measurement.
{"formula": "PbZrS3", "space_group": "Pnma", "property": "Seebeck coefficient against doping and temperature", "of": {"carriers": "electrons"}, "method": {"name": "Boltzmann equation at a constant relaxation time, on r²SCAN's bands with spin–orbit coupling", "program": "The DFT code and BoltzTraP2 26.3.1", "known_error": "In our only tests with gaps over 1 eV in r²SCAN, on three oxides and TiCoSb, whose gaps reach 2.2 eV, it fell short of all 14 measured coefficients, typically by a third. Our checks add no k-points between the lines that a note describes, so a value can occasionally be off by several times what they show, above all where many bands cross near an edge, as in a supercell."}, "notes": ["Each mass is that of one parabolic band with as many electrons and the same conductivity or Seebeck coefficient.", "While one sign of carrier conducts, the coefficient depends on how the relaxation time changes with energy, and not on its length. The second set of values has scattering in proportion to the density of states, which in doped crystals missed measurements by more, nearly always falling short, and sometimes had the wrong sign.", "The highest power factor is sought among the dopings of 10¹⁷ to 10²¹ per cm³ that give the coefficient the carriers' own sign, and leave the Fermi level within 0.5 eV of the gap.", "Doping only moves the Fermi level in the static crystal's bands, which is crude at 10²¹ per cm³. Phonon drag and polarons are left out, and whether the crystal can be so doped or so heated isn't calculated."], "caution": "Some of these results are doubtful; see the notes after them.", "values": {"net_doping_per_cm3": [1e+18, 1e+19, 1e+20, 1e+21], "seebeck_coefficient_microvolt_per_K": {"300 K": [-614, -417, -228, -66], "600 K": [-695, -497, -300, -111], "900 K": [-733, -535, -338, -144]}, "seebeck_coefficient_with_scattering_by_density_of_states_microvolt_per_K": {"300 K": [-548, -351, -170, -70], "600 K": [-657, -459, -266, -96], "900 K": [-702, -504, -307, -116]}, "seebeck_coefficient_by_axis_microvolt_per_K": {"a": {"300 K": [-659, -460, -259, -66], "600 K": [-706, -508, -308, -107], "900 K": [-729, -531, -332, -128]}, "b": {"300 K": [-608, -411, -224, -68], "600 K": [-695, -497, -300, -114], "900 K": [-736, -538, -340, -148]}, "c": {"300 K": [-581, -383, -188, -19], "600 K": [-647, -449, -252, -79], "900 K": [-698, -501, -305, -132]}}, "conductivity_over_relaxation_time_1e18_per_ohm_m_s": {"300 K": [0.03, 0.3, 2.9, 25], "600 K": [0.026, 0.26, 2.6, 23], "900 K": [0.024, 0.23, 2.3, 21]}, "conductivity_over_relaxation_time_by_axis_1e18_per_ohm_m_s": {"a": {"300 K": [0.013, 0.13, 1.4, 15], "600 K": [0.014, 0.14, 1.4, 14], "900 K": [0.013, 0.13, 1.3, 12]}, "b": {"300 K": [0.071, 0.71, 6.8, 58], "600 K": [0.061, 0.61, 6.0, 54], "900 K": [0.055, 0.55, 5.5, 50]}, "c": {"300 K": [0.005, 0.05, 0.47, 1.9], "600 K": [0.0031, 0.031, 0.29, 1.8], "900 K": [0.0023, 0.023, 0.22, 1.6]}}, "undoped_seebeck_coefficient_microvolt_per_K": {"900 K": -214}, "undoped_seebeck_coefficient_with_scattering_by_density_of_states_microvolt_per_K": {"900 K": -56}, "undoped_seebeck_coefficient_by_axis_microvolt_per_K": {"a": {"900 K": 94}, "b": {"900 K": -361}, "c": {"900 K": null}}, "undoped_conductivity_over_relaxation_time_1e18_per_ohm_m_s": {"900 K": 0.0007}, "undoped_conductivity_over_relaxation_time_by_axis_1e18_per_ohm_m_s": {"a": {"900 K": 0.00051}, "b": {"900 K": 0.0015}, "c": {"900 K": 0.00011}}, "undoped_carriers_of_each_sign_per_cm3": {"900 K": 1.8e+16}, "fermi_level_above_the_conduction_band_bottom_eV": {"300 K": [-0.12, -0.06, 0.01, 0.13], "600 K": [-0.29, -0.18, -0.05, 0.12], "900 K": [-0.49, -0.31, -0.13, 0.09]}, "conductivity_mass_in_electron_masses": {"300 K": [0.95, 0.95, 0.97, 1.1], "600 K": [1.1, 1.1, 1.1, 1.2], "900 K": [1.2, 1.2, 1.2, 1.3]}, "seebeck_mass_in_electron_masses": {"300 K": [2.6, 2.6, 2.6, 2.3], "600 K": [2.4, 2.4, 2.4, 2.1], "900 K": [2.1, 2.1, 2.1, 1.9]}, "highest_power_factor_over_relaxation_time_1e10_W_per_m_K2_s": {"300 K": 18, "600 K": 34, "900 K": 46}, "doping_at_that_power_factor_per_cm3": {"300 K": 3e+20, "600 K": 5e+20, "900 K": 7e+20}, "seebeck_coefficient_at_that_power_factor_microvolt_per_K": {"300 K": -147, "600 K": -172, "900 K": -178}, "gap_of_these_bands_eV": 1.58}, "structure": {"cell": {"a": 9.239, "b": 3.801, "c": 14.027}, "sites": [["Pb", "4c", 0.026, 0.25, 0.1734], ["Zr", "4c", 0.1659, 0.25, 0.5482], ["S", "4c", 0.0084, 0.25, 0.3952], ["S", "4c", 0.1708, 0.25, 0.9897], ["S", "4c", 0.2717, 0.25, 0.714]], "relaxed_in": "r²SCAN", "starting_structure": "a measured one from the Crystallography Open Database"}, "ground_state": {"method": "r²SCAN", "program": "dft", "energy_above_hull_meV_per_atom": 0, "magnetic_order": "none"}, "notes_on_the_results": {"notes": ["The bands have a gap of 1.58 eV, against a gap of 1.59 eV without spin–orbit coupling.", "The sums count the calculated bands' states within 1.2 eV of the band edges, with BoltzTraP2's limit on the Fermi function's argument (fd._FD_XMAX) set to 60. For the second set, our script finds the mean squared velocity at each energy in bins of 0.005 meV, on up to eight randomly shifted k-meshes.", "BoltzTraP2 interpolated the bands from 594 k-points that symmetry leaves distinct, and misses further points near the edges by about 1 meV. The crystal's lattice planes lie up to 14.0 Å apart, so each k-point near a band edge was put on a line of 16 across the zone, at right angles to those planes. As a check, the sums were repeated with lines of half as many, and with a Fourier series that is smoother from one line to the next, each time with other random shifts. That changes the given tables of Seebeck coefficients and conductivities by 5% or less, with a coefficient's size taken as at least 86 μV/K and at most 500. Any that it changes by over 5%, or doesn't give, is null, as is an axis's coefficient wherever its conductivity is. So is any mass or power factor that rests on one, or itself changes by over 10%, or whose best doping isn't settled.", "The undoped values hang on the gap, and the coefficient above all on the assumption that electrons and holes have the same relaxation time. At 900 K they hold only for a perfect crystal, since a real one's defects can outnumber so few carriers. At 300 and 600 K so few carriers cross the gap that they aren't given.", "The values without an axis are for grains of all orientations side by side. It can conduct under 5% as well along c as it does at best, so the coefficient there is of little use.", "The remaining notes are on the crystal's structure and ground state.", "Spin–orbit coupling narrows the gap in r²SCAN little, if at all. In our tests on such compounds of Pb, Bi or Po, that gap was typically 20 to 30% narrower than HSE06's, which may itself be too wide."]}, "run_times": {"this_property": ["r²SCAN+SOC single point with band energies, 3 runs (20 atoms, 20 k-points): from 21 s (bands at 24 k-points) to 85 s (bands at 123 k-points) on 16 vCPUs (AMD EPYC), summing to 2.8 min.", "r²SCAN+SOC single point with band energies, 2 runs (20 atoms, 20 k-points, bands at 198 k-points): 4.0 to 4.2 min each on 16 vCPUs (Intel Xeon).", "BoltzTraP2, band interpolation and Boltzmann transport, 3 runs (20 atoms, 20 bands): from 10 s (315 irreducible k-points) to 16 s (594 irreducible k-points) on 4 vCPUs (AMD EPYC), summing to 42 s.", "Together these used 3.0 vCPU-hours."]}}